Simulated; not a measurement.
{"formula": "TmCo4B4", "space_group": "P4_2/nmc", "property": "Bader charges", "method": {"name": "r²SCAN, with Bader's analysis of the density", "program": "our DFT code", "known_error": "In our tests on ten compounds of lanthanides with 4f in the core, our DFT code's charge on the lanthanide was 0.03 to 0.08 e higher than VASP's, and no other element's differed by more."}, "notes": ["A Bader charge is not an oxidation state: in a salt it's usually smaller, and in an alloy it also counts how the atoms share the space.", "Our own script averages the atoms' charges, and gives any maximum of the density on a bond between two like atoms of a non-metal or metalloid to those atoms.", "Electrons between the atoms, as in an electride, count as an atom's unless the density has a maximum there.", "The remaining notes are on the crystal's structure and ground state.", "Tm is calculated as trivalent, with its 4f electrons held in the core, so their moment and levels are left out. Its PAW file is pslibrary's, regenerated with an added f projector that was set by agreement with VASP.", "r²SCAN can give a metal moments that are too large, or that the real one lacks, and can choose the wrong order."], "caution": "The crystal's structure or ground state is in some doubt; see the notes after the results.", "values": {"mean_charges_e": {"Tm": 1.73, "Co": -0.01, "B": -0.42}, "mean_basin_volumes_Å3": {"Tm": 12.4, "Co": 10.1, "B": 8.0}}, "structure": {"origin_choice": 2, "cell": {"a": 4.969, "c": 6.879}, "sites": [["Tm", "2a", 0.75, 0.25, 0.75], ["Co", "8g", 0.25, 0.5042, 0.6148], ["B", "8g", 0.25, 0.0741, 0.9097]], "relaxed_in": "r²SCAN", "starting_structure": "a calculated one from the Materials Project"}, "ground_state": {"method": "r²SCAN", "program": "our DFT code", "energy_above_hull_meV_per_atom": 0, "magnetic_order_without_4f_moments": "antiferromagnetic", "kind_of_order_is_decided_in_this_method": false}, "notes_on_the_results": {"notes": ["The remaining notes are on the crystal's structure and ground state.", "The magnetic order is undecided, since the lowest states are too close to rank with confidence.", "In its magnetic order, a distortion shifts atoms by up to 0.01 Å, which is averaged out in the structure that is given."]}, "run_times": {"this_property": ["Our DFT code, r²SCAN single point with Bader charges (36 atoms, 256 k-points, spin-polarised): 94 s on 16 vCPUs (AMD EPYC)."]}}